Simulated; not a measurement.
{"formula": "Sr2In7", "space_group": "P-3m1", "property": "optical response and colour of a metal", "method": {"name": "r²SCAN", "program": "dft", "known_error": "In our tests on 21 metals, its reflectance near 633 nm missed the measured one by 4 percentage points in the median, but by 19 to 28 in copper, TiN and AuAl₂, and in an earlier test by 38 in VN."}, "notes": ["The spectrum is that of independent particles, without local fields or spin–orbit coupling. The free electrons' damping isn't calculated, but taken as 0.1 eV. The transitions between bands are smeared by 0.1 eV, and their lifetimes, which would smooth peaks and dips, are left out.", "A reflectance is a flat surface's at normal incidence, and the colour is that of its mirror reflection in daylight. They and ε are means over polarisations. The film is free-standing and has that mean ε, and the sunlight is AM1.5G. The sphere is far smaller than the wavelength, and a value for a range is a mean over photon energy. The dip is the lowest clear local minimum from 390 to 750 nm, and its place is only rough.", "The lowest plasmon is taken as the first energy at which ε₁ rises through zero with an ε₂ under 2, or under 5 if that zero is sharp. The strongest peak of energy loss can lie far higher. Over 8 eV ε₁ often grazes zero, so the plasmon can be many eV wide, and another zero could have counted. Its energy hasn't been tested against measurement."], "structure": {"cell": {"a": 6.681, "c": 6.602}, "sites": [["Sr", "2d", "1/3", "2/3", 0.1407], ["In", "1a", 0, 0, 0], ["In", "6i", 0.1787, 0.8213, 0.666]], "relaxed_in": "r²SCAN", "starting_structure": "a calculated one from the Open Quantum Materials Database"}, "values": {"unscreened_plasma_energy_of_free_electrons_eV": 4.74, "least_unscreened_plasma_energy_over_polarisations_eV": 3.45, "polarisation_of_plasmon_and_onset": "across c", "lowest_plasmon_eV": 10.96, "interband_onset_eV": null, "reflectance_percent": {"450 nm": 65, "550 nm": 65, "633 nm": 70, "650 nm": 70}, "permittivity_at_633_nm": {"ε1": -14, "ε2": 20}, "dip_in_reflectance": {"wavelength_nm": 480, "reflectance_percent": 63}, "interband_ε2": {"0.5 eV": 96, "0.75 eV": 65, "1 eV": 40, "1.25 eV": 40, "1.5 eV": 32, "2 eV": 19, "3 eV": 13, "5 eV": 3.0}, "plasmonic_quality_−ε1/ε2_at_633_nm": 0.68, "colour_CIELAB": {"L*": 85, "a*": 3, "b*": 1, "C*": 3}, "sunlight_absorbed_by_an_opaque_piece_percent": 30, "daylight_through_a_10_nm_film_percent": 22, "width_of_hyperbolic_range_eV": 0.0, "absorption_of_a_small_sphere_in_water_um2_per_um3": {"400 to 700 nm": 14, "700 to 1350 nm": 3.3}, "mean_interband_ε2_from_800_to_2500_nm": 52}, "ground_state": {"method": "r²SCAN", "program": "dft", "energy_above_hull_meV_per_atom": 17, "magnetic_order": "none"}, "notes_on_the_results": {"notes": ["The free electrons' plasma energy is 4.74 eV (5.3 across c and 3.4 along c). The plasmon is given for light polarised across c, where the crystal conducts best. With the transitions between bands, the lowest plasmon lies at 10.96 eV, where that polarisation's ε₁ rises through zero and ε₂, with the free electrons' part, is 0.17.", "For light polarised across c, the ε₂ of the transitions between bands is already over 1 at 0.3 eV, the lowest energy that is looked at, so no onset is given. A clear window, in which it stays under 1 just above the plasmon, is looked for only where the plasmon lies under 5 eV.", "At 633 nm, by axis, ε is −18 + 19i across c and −6.3 + 23i along c. Depending on the polarisation, it reflects 74% across c and 61% along c, a contrast of 12 points by the unrounded values.", "The absorption of a small sphere of it in water has no strong, clear peak between 0.5 and 5 eV, but rises to 148 μm² per μm³ by 5 eV. The sphere's plasmon needs ε₁ near −3.5 and a small ε₂.", "From 0.94 eV to 1.32 eV, ε₁ is negative for one polarisation and positive for another, and that is the widest of several such stretches. But to count as hyperbolic it has to be larger in size than ε₂ in both, and no such range is 0.05 eV wide. Within that stretch it comes nearest at 1.12 eV, where ε is −28 + 43i across c and 10 + 41i along c."]}, "run_times": {"this_property": ["r²SCAN single point with independent-particle optics (9 atoms, 336 k-points, 137 bands, k·p interpolation between the k-points): 91 s on 4 vCPUs (AMD EPYC)."]}}